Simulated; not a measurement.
{"film": "amorphous In–Ga–Zn oxide (In:Ga:Zn = 1:4:1)", "defect": "one H in an oxygen vacancy", "method": "Plane-wave PAW DFT in VASP 6.6.1, with the potentials In_d, Ga_d_GW, Zn, O and H, at 450 eV, in a periodic amorphous cell of about 72 metal atoms, made self-consistent at the one k-point (¼, ¼, ¼). Each run begins with a rough one in PBEsol, which in a charged cell gives a BRMIX warning, as it starts from neutral atoms. Every run is a single point at a structure that r²SCAN relaxed in our DFT code, in a cell that a learned potential had quenched. A defect's structure is a minimum from a search about one site. It needn't be the lowest there, nor its charge the stable one. The cell has one defect for about 100 O, and a uniform background cancels any charge. Its O are matched to the perfect film's by the least movement, which also names any vacant site, and a distance from the defect is from the nearest of that site and its H. r²SCAN and LAK are meta-GGAs, and HSE06 is a screened hybrid. A quadrupole coupling, as NMR sees it, is C_Q = eQV_zz/h, where V_zz is the largest principal value in size of the electric field gradient at the nucleus, with the atoms at rest and no spin. η is that tensor's asymmetry, from 0 to 1, and near 1 the sign of C_Q means little. Q is 2.85783 for ²H, −25.58 for ¹⁷O, 772 for ¹¹⁵In, 107 for ⁷¹Ga and 122 for ⁶⁷Zn, in mb (Pyykkö, Mol. Phys. 116, 1328, 2018), the last good to 8%. The cores are frozen, so their polarisation is left out. The atoms described are any H, any hydroxyl's O, the nearest metal to any H on metal and, where electrons are trapped, the nearby metal or pair of metals whose spheres gain most s electrons in r²SCAN. Beside an H, those must also match the metals that hold the electrons in our DFT code. If that leaves no O or no metal, the most changed one is added, which is that within 4 Å whose 1s level the defect moves most, up or down. In, Ga and Zn count as bonded to O within 2.65, 2.35 and 2.5 Å, and to H within 2.45, 2.2 and 2.25, and H to O within 1.3.", "film's_making": "The film is modelled by 8 cubic, periodic and stoichiometric cells of 174 atoms, with no surface and no hydrogen of their own. A learned potential cooled each from a melt, at 10 K/ps from 1,900 to 700 K, at no pressure. r²SCAN relaxed the cells to zero pressure, though a cube keeps a shear stress of about 1 GPa, and aged them: it put a vacancy (neutral, and +2) or a proton at each O, or a hydride beside each metal atom, relaxed, undid that and relaxed again, and kept any form that was over 0.04 eV lower with no O–O or metal–metal bond. A wider search can still find lower ones. A sputtered or ALD film isn't made so, and its structure may differ.", "known_errors": "Against PySCF's r²SCAN with all electrons in 11 small molecules, the gradients at In, Ga and Zn were on average 10 to 12% too small with the usual potentials, and 2 to 4% with semicore ones, which free the next s and p shells. With either they were about 4% too small at O, and 3% too large at H. In four cells of amorphous InGaZnO₄, semicore potentials raised In's by 10%, Ga's by 9% and Zn's by 4%. No value here is corrected for that. In five defects' cells with the usual potentials, a cutoff of 600 eV or four k-points moved an element's in r²SCAN by under 1% on average. No larger cell was tried, and no second code has repeated a film.", "lab_check": "Against seven measured couplings of Zn, Ga and O in crystalline oxides and hydroxides, r²SCAN's median miss was 20%, which misses our bar of 15%, LAK's 20% and HSE06's 18%. r²SCAN's were 20 to 26% too small at three Ga, 43% at the one Zn, and up to 17% too large at three O. With semicore potentials, which we tried afterwards, its median miss was 18%. We found none at In or H, or in a film.", "series": "Quadrupole couplings: single H atoms in oxygen vacancies in amorphous In–Ga–Zn oxide (In:Ga:Zn = 1:4:1)", "cell": {"name": "cell 6, site 145", "atoms_with_no_defect": "In12 Ga48 Zn12 O102", "side_Å": 13.08, "film's_density_g/cm³": 5.53}, "charge": "−1", "hydrogen_is": "H on metal", "metals_about_the_vacant_site_in_the_perfect_film": "Ga3", "atoms_within_4_Å_of_the_defect_or_described_below,_by_their_numbers_in_this_cell,_xyz_in_Å": "the vacant site: -0.61 0.07 -0.45; H 173: 0.00 0.00 0.00; Ga 42: -0.62 -1.45 -0.20; O 164: -2.22 -0.95 -1.07; Ga 35: 0.19 1.88 -1.00; Ga 21: -2.96 0.56 -0.19; O 137: -2.27 2.00 0.76; O 95: 1.99 1.68 -1.24; O 106: 0.52 -2.71 -0.98; O 117: -2.72 -0.32 1.68; O 115: 3.03 0.04 0.76; O 123: -0.26 2.05 -2.89; O 168: -1.40 -2.79 0.89; O 163: -3.17 1.48 -1.90; O 83: 0.95 -0.93 -3.14; Ga 23: 2.72 1.80 0.46; O 172: 1.20 -2.24 2.11; O 85: 0.28 0.04 3.47; O 86: 1.87 2.39 2.04; Ga 47: 0.23 0.60 -4.01; Ga 32: -2.56 1.39 2.48; In 0: -1.42 3.77 0.00; Ga 19: -3.43 -2.14 -1.87; In 9: 0.89 -3.80 0.82", "about_this_form": ["A wider search in r²SCAN has since found a lower form at this site and charge.", "Its H is bonded as at charge +1, and metals nearby trap the two further electrons. Except in Ga-rich films with no In, such forms nearly always lie over their site's form at +1 in HSE06, even with the Fermi level at the conduction edge."], "nuclei": [{"nucleus": "²H of atom 173", "is": "an H on metal", "neighbours_(and_how_many_O_each_metal_has)": "Ga at 1.59 Å (3 O), Ga at 2.14 Å (2 O); nearest O at 2.64 and 2.88 Å", "C_Q_MHz": {"r²SCAN": 0.074, "LAK": 0.077, "HSE06": 0.075}, "η": {"r²SCAN": 0.07, "LAK": 0.07, "HSE06": 0.08}}, {"nucleus": "¹⁷O of atom 123", "is": "the most changed O within 4 Å", "neighbours_(and_how_many_O_each_metal_has)": "Ga at 1.88 Å (4 O), Ga at 1.90 Å (4 O), Ga at 1.95 Å (2 O)", "from_the_defect_Å": 3.16, "in_the_perfect_film": "Ga at 1.84 Å (5 O), Ga at 1.85 Å (5 O), Ga at 1.98 Å (4 O)", "moved_from_there_Å": 0.12, "in_the_perfect_film_in_r²SCAN": {"C_Q_MHz": 3.82, "η": 1.0}, "C_Q_MHz": {"r²SCAN": 5.93, "LAK": 5.63, "HSE06": 6.02}, "η": {"r²SCAN": 0.71, "LAK": 0.73, "HSE06": 0.73}}, {"nucleus": "⁷¹Ga of atom 42", "is": "the nearest metal to an H on metal", "neighbours": "O at 1.87, 1.88 and 1.90 Å; H at 1.59 Å; nearest metal In at 2.97 Å", "from_the_defect_Å": 1.54, "in_the_perfect_film": "O at 1.82, 1.85, 1.88 and 1.88 Å; nearest metal Zn at 2.81 Å", "moved_from_there_Å": 0.52, "in_the_perfect_film_in_r²SCAN": {"C_Q_MHz": 31.6, "η": 0.46}, "C_Q_MHz": {"r²SCAN": 26.6, "LAK": 26.4, "HSE06": 27.2}, "η": {"r²SCAN": 0.89, "LAK": 0.89, "HSE06": 0.89}}, {"nucleus": "⁷¹Ga of atom 35", "is": "a metal with a share of the trapped electrons", "neighbours": "O at 1.83 and 1.95 Å; H at 2.14 Å; nearest metal In at 2.68 Å", "from_the_defect_Å": 2.06, "in_the_perfect_film": "O at 1.80, 1.85, 1.88 and 1.98 Å; nearest metal Ga at 2.89 Å", "moved_from_there_Å": 1.2, "s_electrons_gained_in_r²SCAN": 0.24, "in_the_perfect_film_in_r²SCAN": {"C_Q_MHz": 28.5, "η": 0.27}, "C_Q_MHz": {"r²SCAN": -42.8, "LAK": -44.0, "HSE06": -44.8}, "η": {"r²SCAN": 0.92, "LAK": 0.9, "HSE06": 0.91}}], "other_atoms_within_4_Å": {"columns": "the atom (and its neighbours), its distance from the defect in Å, C_Q in MHz in the perfect film in r²SCAN, the same here in r²SCAN, LAK and HSE06, and η here in r²SCAN", "rows": ["O 164 (Ga3) 2.00 5.68 5.81 5.48 6.01 0.22", "Ga 21 (5 O, was 6 O) 2.41 17.9 17.7 17.7 18.3 0.82", "O 137 (InGa2) 2.82 6.26 5.23 4.88 5.44 0.30", "O 95 (Ga2Zn, was Ga3) 2.88 4.03 4.83 4.52 5.05 0.24", "O 106 (In2Ga) 2.92 5.09 5.38 5.04 5.57 0.45", "O 117 (Ga3) 3.02 6.40 5.97 5.63 6.11 0.56", "O 115 (InGa2, was Ga2) 3.13 -4.80 5.69 5.30 5.88 0.51", "O 168 (InGa2Zn) 3.25 2.19 3.11 2.98 3.20 0.22", "O 163 (InGa2) 3.26 5.03 4.04 3.80 4.11 0.53", "O 83 (InGa2, was Ga3) 3.27 5.05 5.50 5.18 5.68 0.59", "Ga 23 (4 O) 3.30 -14.9 27.0 27.0 27.8 0.34", "O 172 (In3) 3.31 5.39 4.92 4.54 5.18 0.30", "O 85 (InGaZn) 3.48 -4.36 -4.04 -3.82 -4.17 0.95", "O 86 (Ga2Zn) 3.65 4.87 4.51 4.22 4.67 0.28", "Ga 47 (4 O, was 5 O) 3.70 16.0 18.6 18.7 19.3 0.98", "Ga 32 (4 O) 3.76 -18.9 -19.3 -19.4 -20.5 0.46", "In 0 (4 O) 3.81 -177 166 167 175 0.75", "Ga 19 (5 O, was 4 O) 3.86 -18.5 -16.9 -17.0 -17.6 0.92", "In 9 (6 O) 3.98 -167 227 226 238 0.32"]}, "run_times": ["r²SCAN ground state, with core levels and field gradients, in VASP, 2 runs (174 atoms): 579 to 789 s each on 16 vCPUs (AMD EPYC, Intel Xeon).", "LAK ground state, with core levels and field gradients, in VASP (174 atoms): 684 s on 16 vCPUs (Intel Xeon).", "HSE06 ground state, with core levels and field gradients, in VASP (174 atoms): 3,916 s on 16 vCPUs (AMD EPYC)."]}